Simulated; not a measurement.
{"material": "GaN with Sr on 25% of the cation sites and Ti on 25% of the cation sites, stress-free", "series": ["GaN with 12 X on cation sites and 12 Ti on cation sites, in a cell of 48 formula units, stress-free: the element X changes", "GaN with n Sr on cation sites and n Ti on cation sites, in a cell of 48 formula units, stress-free: the number n changes", "GaN with 12 Sr on cation sites and 12 X on cation sites, in a cell of 48 formula units, stress-free: the element X changes"], "method": "Plane-wave PAW DFT in our DFT code, with static nuclei, in a neutral periodic cell of 48 formula units, Ga24Sr12Ti12N48. Structures were searched with the learned potential PET-MAD, which also proposed the steps, and relaxed on r²SCAN+rVV10's forces at the k-point (¼, ¼, ¼). Values in r²SCAN, PBEsol and LDA are each relaxed again in that functional, on its own lattice, and HSE06's are single points on the r²SCAN+rVV10 structures. Energies, gaps and charges are taken on four k-points that include Γ, after a search for lower electronic states, which also tries spin in the main method, and in the others if the gap is narrow. A gap is between the last filled and the first empty level there, a defect's included. The smooth cutoff is centred at 570 eV, or 510 eV in HSE06. The cell's size and c/a are free, and it keeps its hexagonal shape. The cations are in one fixed quasi-random arrangement. Coordinations are Hoppe's effective ones, with their weighted bond lengths. The dopants' and vacancies' sites aren't searched again in the reversed state, so it can differ in energy.", "known_errors": ["The checks against measurements give mean differences, for r²SCAN+rVV10 unless another method is named. Our marks were set beforehand. A value's is in brackets, and changes between compositions or stresses have to be within 50% of their size, with 80% going the right way.", "The polarisation, against the remanent one of AlScN, AlBN, AlYN, AlGdN, GaScN and ZnMgO films: 7% off on 15 values (mark 10%); the changes are 37% off; 6 of 6 go the right way. This met our marks.", "The steepest slope of a uniform reversal's energy against its polarisation, in stress-free cells, against alloy films' coercive fields: 4.0 times as large on 9 values (mark 50%). This missed our marks. In clamped AlScN it's 6 times. Films switch by nuclei and moving walls.", "That slope's relative changes, against those of coercive fields: the changes are 39% off; 12 of 14 go the right way. This met our marks.", "Barriers have no measured values. Other dopants weren't checked, nor the effects of vacancies.", "VASP's r²SCAN+rVV10 differs by 1% on 6 barriers (of 228 meV per formula unit on average).", "In undoped crystals, on 24 barriers (of 409 meV per formula unit on average), the differences from the RPA are 3% for r²SCAN+rVV10, 4% for r²SCAN, 8% for PBEsol, 4% for LDA and 2% for HSE06.", "The free path is searched twice, the second time harder, and the lower sound one is kept. ", "Our DFT code warns that the Berry phases' mesh is coarse, but 2×2×4 k-points changed 7 polarisations by 0.2% at most.", "Another quasi-random arrangement of the dopants changed 12 uniform barriers by 4% on average, and 19 meV per formula unit at most."], "starting_state": {"r²SCAN+rVV10": {"a_A": 3.412, "c_A": 5.347, "c_over_a": 1.567, "mean_u": 0.3885, "least_and_most_buckling_of_a_column_A": [0.1, 0.89], "volume_per_cation_site_A3": 26.95, "by_element": {"Ga": {"coordination": 3.8, "bond_A": 1.967, "bader_charge_e": 1.61}, "Sr": {"coordination": 4.3, "bond_A": 2.472, "bader_charge_e": 1.45}, "Ti": {"coordination": 3.6, "bond_A": 1.916, "bader_charge_e": 1.98}, "N": {"coordination": 3.0, "bond_A": 1.954, "bader_charge_e": -1.67}}}, "gap_eV": {"r²SCAN+rVV10": 1.68, "HSE06": 2.5}}, "uniform_reversal": {"by the layered hexagonal structure": {"motion": "Each buckled layer flattens, and buckles the other way.", "no_band_to_a_reversed_state": "In r²SCAN+rVV10 the reversed state had 1 of its 24 columns turn back. It ended with a mean buckling of 0.57 Å the reversed way, 2 columns flat, and its atoms 0.32 Å rms sideways from their sites."}}, "notes_on_the_results": {"doubts": ["The single point of the wurtzite phase gave no value in VASP."]}, "run_times": ["one route's r²SCAN+rVV10 relaxations and elastic bands in our DFT code, with starts and steps from PET-MAD (96 atoms): 555 s on 8 vCPUs (AMD EPYC 9755).", "r²SCAN+rVV10 single points in our DFT code, with a search for lower electronic states and Bader charges (96 atoms): 962 s on 8 vCPUs (AMD EPYC 9755).", "the phases, bands and saddle relaxed again in r²SCAN, in our DFT code, with steps from PET-MAD (96 atoms): 325 s on 8 vCPUs (Intel Xeon 6975P-C).", "r²SCAN single points in our DFT code, with a search for lower electronic states (96 atoms): 290 s on 8 vCPUs (AMD EPYC 9755).", "the phases, bands and saddle relaxed again in PBEsol, in our DFT code, with steps from PET-MAD (96 atoms): 192 s on 8 vCPUs (AMD EPYC 9755).", "PBEsol single points in our DFT code, with a search for lower electronic states (96 atoms): 70 s on 8 vCPUs (AMD EPYC 9755).", "the phases, bands and saddle relaxed again in LDA, in our DFT code, with steps from PET-MAD (96 atoms): 158 s on 8 vCPUs (AMD EPYC 9755).", "LDA single points in our DFT code, with a search for lower electronic states (96 atoms): 78 s on 8 vCPUs (AMD EPYC 9755).", "HSE06 single points in our DFT code, with a search for lower electronic states (96 atoms): 77 s on one H100."]}